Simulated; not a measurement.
{"formula": "SrIrPdAl5", "space_group": "Imm2", "property": "Bader charges", "method": {"name": "r²SCAN, with Bader's analysis of the density", "program": "our DFT code", "known_error": "In our tests on over 100 crystals, our DFT code's and VASP's mean charges of an element differed by 0.01 e in the median, and by about 0.3 e at most, in perchlorates, where our DFT code's match a calculation with all the electrons."}, "notes": ["Sites are numbered by element in the order of the structure's list, and are given only where an element's atoms differ by 0.05 e or more.", "A Bader charge is not an oxidation state: in a salt it's usually smaller, and in an alloy it also counts how the atoms share the space.", "Our own script averages the atoms' charges, and gives any maximum of the density on a bond between two like atoms of a non-metal or metalloid to those atoms.", "Electrons between the atoms, as in an electride, count as an atom's unless the density has a maximum there.", "The values leave out spin–orbit coupling."], "values": {"mean_charges_e": {"Sr": 1.37, "Ir": -4.59, "Pd": -3.5, "Al": 1.34}, "charges_of_unlike_sites_e": {"Al1": 1.48, "Al2": 1.42, "Al3": 1.2}, "mean_basin_volumes_Å3": {"Sr": 19.1, "Ir": 40.4, "Pd": 34.6, "Al": 11.5}}, "structure": {"cell": {"a": 4.111, "b": 7.317, "c": 10.065}, "sites": [["Sr", "2a", 0, 0, 0], ["Ir", "2b", 0, 0.5, 0.2331], ["Pd", "2b", 0, 0.5, 0.762], ["Al", "2b", 0, 0.5, 0.9979], ["Al", "4d", 0, 0.1854, 0.6613], ["Al", "4d", 0, 0.1923, 0.3422]], "relaxed_in": "r²SCAN", "starting_structure": "a calculated one from the Open Quantum Materials Database"}, "ground_state": {"method": "r²SCAN", "program": "our DFT code", "energy_above_hull_meV_per_atom": 27, "magnetic_order": "none"}, "run_times": {"this_property": ["Our DFT code, r²SCAN single point with Bader charges (8 atoms, 576 k-points): 45 s on 4 vCPUs (Intel Xeon)."]}}